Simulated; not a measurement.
{"formula": "WMo3", "space_group": "P2/m", "property": "electron–phonon coupling and superconductivity", "method": {"name": "Harmonic phonons and their coupling to the electrons by linear response in r²SCAN, without spin–orbit coupling, and then the isotropic Eliashberg equations, with an assumed μ* of 0.13, the conventional value (arXiv:cond-mat/9604124), which we take at the phonons' root mean square energy", "program": "dft", "known_error": "In our tests on 39 superconductors it gave 0.3 to 5.5 times the measured transition temperature, and typically 1.3 times, on 20 its λ was typically 1.5 times the value inferred from experiment, and a few metals that hardly superconduct, or don't, got transitions of up to 12 K."}, "notes": ["The mesh of phonons stands for a supercell 11 Å wide. The electrons' smearing of 0.4 eV, with which the phonons were calculated, can hide a weak charge-density wave. For the sums over the Fermi surface, the phonons and their coupling were interpolated onto a much denser mesh.", "With an eighth of the points on the mesh for the Fermi surface, λ comes out within 1%, and the transition within 0.1 K. The full mesh's density of states is within 3% of the converged one. The phonons' own mesh wasn't refined. At q = (0, 0, 0.5), q = (0, 0.5, 0.5), q = (0.5, 0, −0.5) and q = (0.5, 0.5, −0.5) in the reciprocal axes of the cell that is given, where a distortion would double the primitive cell, the phonons are merely interpolated, so an instability there could be missed.", "Spin–orbit coupling is left out, which may matter with W.", "A transition temperature of zero means that none was found down to 0.1 K.", "Our own script gets the gap at 0 K, which is Δ and not 2Δ, from the isotropic transition by Mitrović's fit, the coherence length from that gap, and the penetration depth from λ and the plasma energy, as means over directions for a crystal without defects."], "caution": "Some of these results are doubtful; see the notes after them.", "values": {"electron_phonon_coupling_lambda": 0.37, "lambda_by_the_element_that_moves": {"W": 0.1, "Mo": 0.27}, "three_lowest_branches_share_of_lambda_percent": 26, "most_strongly_coupled_share_of_the_zone_that_gives_half_of_lambda_percent": 38, "superconducting_temperature_K": 0.23, "superconducting_temperature_at_other_mu_star_K": {"0.10": 0.65, "0.16": 0}, "superconducting_temperature_anisotropic_K": 0.35, "superconducting_temperature_by_mcmillans_formula_K": 0.26, "superconducting_temperature_by_allen_and_dynes_formula_K": 0.27, "superconducting_gap_meV": 0.036, "london_penetration_depth_nm": 29, "coherence_length_nm": 3800, "sommerfeld_coefficient_with_phonon_enhancement_mJ_per_K2_per_mol_of_formula_units": 6.5, "states_of_both_spins_at_fermi_level_per_eV_per_atom": 0.5, "plasma_energy_eV": 8.1, "root_mean_square_fermi_speed_1e6_m_per_s": 0.89, "coupling_weighted_logarithmic_mean_phonon_energy_meV": 22, "coupling_weighted_root_mean_square_phonon_energy_meV": 24, "lambda_times_mean_square_phonon_energy_meV2": 210, "phonon_energy_below_which_half_of_lambda_lies_meV": 23, "highest_phonon_energy_meV": 34}, "structure": {"cell": {"a": 2.733, "b": 4.462, "c": 5.234, "beta": 100.05}, "sites": [["W", "1a", 0, 0, 0], ["Mo", "1g", 0.5, 0, 0.5], ["Mo", "2n", 0.2522, 0.5, 0.7503]], "relaxed_in": "r²SCAN", "starting_structure": "a calculated one from the Alexandria database"}, "ground_state": {"method": "r²SCAN", "program": "dft", "energy_above_hull_meV_per_atom": 4, "magnetic_order": "none"}, "notes_on_the_results": {"notes": ["The anisotropic transition temperature is from equations that let the gap vary over the Fermi surface, and follow the density of states away from the Fermi level. At a quarter of that temperature, the middle 90% of the states at the Fermi level have gaps of 0.020 to 0.065 meV, a spread of 94% of their mean. With a transition under 1 K, that spread is unsure, and isn't among the values."]}, "run_times": {"this_property": ["r²SCAN single point (4 atoms, 160 k-points): 5 s on 4 vCPUs (Intel Xeon).", "r²SCAN relaxation (4 atoms, 588 k-points, 5 steps): 12 s on 4 vCPUs (Intel Xeon).", "r²SCAN relaxation (4 atoms, 3,420 k-points, 4 steps): 13 s on 16 vCPUs (AMD EPYC).", "r²SCAN DFPT electron–phonon coupling with its ground state, Boltzmann resistivity and Eliashberg equations (4 atoms, 648 k-points, 24-point q-mesh, 12,288-point fine k- and q-mesh): 28 min on 60 vCPUs (Intel Xeon).", "Together these used 29 vCPU-hours."]}}